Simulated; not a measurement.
{"property": "segregation of a dopant, solute or vacancy to a planar fault", "host": "Cu", "host_structure": "fcc", "fault": "intrinsic stacking fault on (1 1 1)", "guest": "Li on a site of Cu", "series": ["Guests on sites of Cu at the intrinsic stacking fault on (1 1 1) in fcc Cu"], "definition": "A segregation energy is that of the cell with the guest at a site, less that with it at the reference, 11.4 Å from the fault's middle. A negative one means that the fault binds the guest.", "method": "r²SCAN, with plane waves and PAW, in a fixed periodic cell of 132 sites, in which the faults lie 23 Å apart and the guest 8.8 Å from its images. The learned potential PET-MAD, which knows no charge, relaxed 15 starts, with the guest or its neighbours pushed off each site. r²SCAN relaxed every atom, from each ideal site, keeping each start's symmetry. The plane waves faded out smoothly about a cutoff of 450 eV, with Gaussian smearing of 0.2 eV, and energies are taken to zero width. It was relaxed on 4×4×1 k-points, and its energy is on 7×7×2. The DFT code's search for lower electronic states ran on each final structure, on the coarser mesh, and included magnetic ones. PBEsol and RPBE repeated the main sites as single points on r²SCAN's structures, at 360 and 360 eV. The structures were scaled by 0.997 for PBEsol and 1.027 for RPBE, which brings the pure host to that functional's own volume. There is no spin–orbit coupling, and no vibration or temperature. Neighbours are listed out to 3.08 Å, or to 1.22 times the nearest one's distance if that is more.", "known_errors": "No segregation energy has been checked directly. The changes that they imply in an intrinsic fault's energy missed their check against four measured alloys of Cu and Ag, with 5 to 10% of solute: all fell, as measured, but the median error was 75% (8 mJ/m²), and the three of Cu fell too far. Wider or longer cells, or denser k-meshes, moved the energies of ten substitutional solutes in nonmagnetic elemental metals by 0.005 eV (5%) on average, and at most by 0.02. Larger cells weren't tried in compounds. A search with three times the starts and no symmetry changed one of 13 cases drawn at random, none of them an interstitial, by over 0.01 eV. That was Ni in TiN, by 0.06, which can leave its site in several directions. A metal's expansion is an estimate, corrected by the finer mesh's stress and a guessed stiffness, and can differ by 0.05 Å from its relaxed structure's.", "segregation_energy_on_the_site_nearest_the_fault's_middle_eV": {"r2SCAN": -0.02, "PBEsol": -0.019, "RPBE": -0.017}, "agreement": "The methods agree on the sign. They span 0.003, or 16% of their mean size.", "sites": [{"height_ang": -1.04, "segregation_energy_eV": {"r2SCAN": -0.02, "PBEsol": -0.019, "RPBE": -0.017}, "r2SCAN": {"without_the_guest": {"stacking": "hexagonal", "neighbours_ang": "9 Cu at 2.529, 3 Cu at 2.535", "bader_charge_e": 0.0}, "neighbours_ang": "6 Cu at 2.538, 6 Cu at 2.544", "move_off_the_site_ang": 0.0, "bader_charge_e": 0.84, "segregation_on_the_coarser_mesh_eV": -0.014}}, {"height_ang": -3.1, "segregation_energy_eV": {"r2SCAN": -0.001, "PBEsol": 0.0, "RPBE": -0.001}, "r2SCAN": {"without_the_guest": {"stacking": "cubic", "neighbours_ang": "12 Cu at 2.528", "bader_charge_e": 0.0}, "neighbours_ang": "9 Cu at 2.538, 3 Cu at 2.542", "move_off_the_site_ang": 0.0, "bader_charge_e": 0.84, "segregation_on_the_coarser_mesh_eV": -0.004}}, {"height_ang": -5.17, "segregation_energy_eV": {"r2SCAN": 0.001}, "r2SCAN": {"without_the_guest": {"stacking": "cubic", "neighbours_ang": "12 Cu at 2.528", "bader_charge_e": 0.0}, "neighbours_ang": "12 Cu at 2.538", "move_off_the_site_ang": 0.0, "bader_charge_e": 0.84, "segregation_on_the_coarser_mesh_eV": 0.002}}, {"height_ang": -9.3, "segregation_energy_eV": {"r2SCAN": -0.001}, "r2SCAN": {"without_the_guest": {"stacking": "cubic", "neighbours_ang": "12 Cu at 2.528", "bader_charge_e": 0.0}, "neighbours_ang": "12 Cu at 2.539", "move_off_the_site_ang": 0.0, "bader_charge_e": 0.84, "segregation_on_the_coarser_mesh_eV": 0.0}}, {"height_ang": 11.36, "role": "the reference", "stands_at_eV": 0.0, "r2SCAN": {"without_the_guest": {"stacking": "cubic", "neighbours_ang": "12 Cu at 2.528", "bader_charge_e": 0.0}, "neighbours_ang": "12 Cu at 2.539", "move_off_the_site_ang": 0.0, "bader_charge_e": 0.84}}], "change_in_the_fault's_energy_for_each_percent_of_those_sites_mJ_per_m2": {"about": "It's an estimate for dilute guests spread at random, with no segregation. One part sums the energies on the 6 atomic planes of Cu nearest the fault, and is uncertain by about 0.9, from the reference alone. The other is from the fault's own stress, as each per cent changes the lattice by +0.013%, taken as alike along all axes.", "r2SCAN": -1.2, "its_parts": {"from_the_sites": -1.2, "from_the_lattice": 0.0}}, "relaxation_volume_at_the_reference_from_the_cell's_pressure_r2SCAN_ang3": 0.4, "clean_fault_r2SCAN": {"energy_mJ_per_m2": 50.4, "expansion_along_the_normal_ang": 0.01, "volume_for_each_site_ang3": 11.43}, "perfect_crystal_r2SCAN": {"space_group": "Fm-3m (225)", "unstrained_cell_to_which_the_indices_refer": {"a_ang": 3.576, "b_ang": 3.576, "c_ang": 3.576, "alpha": 90.0, "beta": 90.0, "gamma": 90.0}, "bulk_modulus_at_fixed_shape_and_sites_GPa": 162}, "structures_r2SCAN": {"about": "The atoms are those nearest the guest, in Å from it, with z along the fault's normal.", "cell_ang": [[7.585, -4.379, 0.0], [0.0, 8.759, 0.0], [0.0, 0.0, 22.719]], "at_a_height_of_-1.04_ang": ["Li 0.000 0.000 0.000", "Cu 1.274 2.196 -0.005", "Cu 2.538 0.005 -0.005", "Cu -1.265 -2.201 -0.005", "Cu 1.265 -2.201 -0.005", "Cu -2.538 0.005 -0.005", "Cu -1.274 2.196 -0.005", "Cu 1.272 0.734 2.076", "Cu 0.000 -1.468 2.076", "Cu -1.272 0.734 2.076", "Cu 1.269 0.733 -2.080", "Cu 0.000 -1.466 -2.080", "Cu -1.269 0.733 -2.080", "Cu -2.516 -1.453 2.062", "Cu 2.516 -1.453 2.062", "Cu 0.000 2.905 2.062", "Cu -2.517 -1.453 -2.063", "Cu 2.517 -1.453 -2.063", "Cu 0.000 2.906 -2.063", "Cu 0.000 0.000 4.132", "Cu -3.790 -2.188 -0.004", "Cu 0.000 4.376 -0.004", "Cu 3.790 -2.188 -0.004", "Cu 1.263 -3.653 2.070", "Cu -2.532 2.921 2.070", "Cu -1.264 -0.730 -4.136", "Cu 0.000 1.459 -4.136", "Cu 1.264 -0.730 -4.136", "Cu 1.262 -3.654 -2.073", "Cu -2.533 2.920 -2.073"], "at_the_reference": ["Li 0.000 0.000 0.000", "Cu 1.269 2.198 0.000", "Cu 2.538 0.000 0.000", "Cu -1.269 -2.198 0.000", "Cu 1.269 -2.198 0.000", "Cu -2.538 0.000 0.000", "Cu -1.269 2.198 0.000", "Cu 1.270 0.733 -2.075", "Cu -1.270 -0.733 2.075", "Cu 1.270 -0.733 2.075", "Cu 0.000 -1.466 -2.075", "Cu 0.000 1.466 2.075", "Cu -1.270 0.733 -2.075", "Cu 2.518 1.454 2.056", "Cu -2.518 -1.454 -2.056", "Cu 0.000 -2.907 2.056", "Cu 2.518 -1.454 -2.056", "Cu -2.518 1.454 2.056", "Cu 0.000 2.907 -2.056", "Cu 3.793 2.190 0.000", "Cu 0.000 4.379 0.000", "Cu 3.793 -2.190 0.000", "Cu 1.264 0.730 4.130", "Cu -1.264 -0.730 -4.130", "Cu 0.000 -1.459 4.130", "Cu 1.264 -0.730 -4.130", "Cu -1.264 0.730 4.130", "Cu 0.000 1.459 -4.130", "Cu 2.532 -2.920 2.065", "Cu 1.263 -3.653 -2.065"]}, "run_times": ["r²SCAN relaxation of the perfect crystal, in the DFT code (1 atoms): 12 s on 8 vCPUs (AMD EPYC).", "r²SCAN relaxation of a fault, with single points of it and of the perfect crystal, in the DFT code (11 atoms): 221 s on 16 vCPUs (AMD EPYC).", "a search of a guest's sites and forms on the learned potential PET-MAD (132 atoms): 70 s on 16 vCPUs (AMD EPYC).", "r²SCAN runs of the wide cell without a guest, in the DFT code, 2 runs (132 atoms): 42 to 160 s each on 16 vCPUs (AMD EPYC).", "r²SCAN relaxation and single point of a guest at one site, in the DFT code, 5 runs (132 atoms): 593 to 1,053 s each on 16 vCPUs (AMD EPYC).", "PBEsol search for the perfect crystal's volume, in the DFT code (1 atoms): 4 s on 8 vCPUs (AMD EPYC).", "PBEsol single points on r²SCAN's structures, in the DFT code, 3 runs (132 atoms): 221 to 390 s each on 16 vCPUs (AMD EPYC).", "RPBE search for the perfect crystal's volume, in the DFT code (1 atoms): 6 s on 8 vCPUs (AMD EPYC).", "RPBE single points on r²SCAN's structures, in the DFT code, 3 runs (132 atoms): 341 to 429 s each on 16 vCPUs (AMD EPYC)."]}